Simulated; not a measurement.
{"formula": "C3H7CoNO7", "space_group": "P2_12_12_1", "property": "electric field gradients and quadrupole couplings", "method": {"name": "r²SCAN+U+rVV10 (U = 2.3 eV on Co)", "program": "dft", "known_error": "In our tests on 74 crystals, none a known magnet or with a U, 83 quadrupole couplings lay typically 10% from the measured ones, but small ones can be far off, and in four salts with nearly degenerate d orbitals Fe's Mössbauer splittings were mostly 1.6 to 3 times too large."}, "notes": ["The gradients are for atoms at rest. Vzz is the tensor's principal value of largest size. A coupling is the size of eQVzz/h, for the isotope's tabulated quadrupole moment Q (Stone, IAEA, INDC(NDS)-0833, 2021). A site's number counts its element's sites in the structure's order.", "The gradients are those of the magnetic state, whose order, uneven filling of the orbitals or slight distortion can give a site a gradient or an asymmetry that the structure's symmetry forbids. Where it makes a site's atoms differ, the largest is given. An NQR line leaves out the hyperfine field of that order, which would split it.", "Our tests had no ²H, and no ¹⁴N in a molecule. Where water or a CH₃, NH₃ or NH₄ group turns, a measured coupling is an average, and can be far smaller.", "The remaining notes are on the crystal's structure and ground state.", "In our tests on oxides, the gap in r²SCAN with a U missed measured ones by 0.5 eV on average, and was about as often too wide as too narrow.", "r²SCAN+U+rVV10 can choose the wrong magnetic order, or give one to a crystal that really has none."], "caution": "Some of these results are doubtful; see the notes after them.", "structure": {"cell": {"a": 7.638, "b": 7.727, "c": 12.762}, "sites": [["N", "4a", -0.0008, 0.134, 0.2683], ["H", "4a", 0.0471, 0.659, 0.719], ["H", "4a", 0.0587, 0.1029, 0.3391], ["H", "4a", 0.092, 0.7313, 0.2193], ["H", "4a", 0.0933, 0.1737, 0.2137], ["H", "4a", 0.0935, 0.8091, 0.0402], ["H", "4a", 0.205, 0.5281, 0.2909], ["H", "4a", 0.2317, 0.7109, 0.4664], ["Co", "4a", 0.0606, 0.9931, 0.5864], ["C", "4a", 0.078, 0.2227, 0.7636], ["C", "4a", 0.1848, 0.2777, 0.0363], ["C", "4a", 0.1815, 0.7856, 0.973], ["O", "4a", 0.043, 0.3578, 0.0401], ["O", "4a", 0.0848, 0.4867, 0.2735], ["O", "4a", 0.1054, 0.3683, 0.8054], ["O", "4a", 0.1443, 0.6681, 0.9096], ["O", "4a", 0.1857, 0.1184, 0.4643], ["O", "4a", 0.1851, 0.1483, 0.7039], ["O", "4a", 0.2398, 0.182, 0.1098]], "relaxed_in": "r²SCAN+U+rVV10 (U = 2.3 eV on Co)", "starting_structure": "a measured one from the Crystallography Open Database"}, "values": {"sites": {"N": {"Vzz_1e21_V_per_m2": 8.83, "asymmetry": 0.13, "isotope": "14N", "quadrupole_coupling_size_MHz": 4.36, "highest_NQR_line_MHz": 3.42}, "H1": {"Vzz_1e21_V_per_m2": 2.56, "asymmetry": 0.04, "isotope": "2H", "quadrupole_coupling_size_MHz": 0.177, "highest_NQR_line_MHz": 0.134}, "H2": {"Vzz_1e21_V_per_m2": 2.5, "asymmetry": 0.06, "isotope": "2H", "quadrupole_coupling_size_MHz": 0.173, "highest_NQR_line_MHz": 0.132}, "H3": {"Vzz_1e21_V_per_m2": 2.58, "asymmetry": 0.1, "isotope": "2H", "quadrupole_coupling_size_MHz": 0.178, "highest_NQR_line_MHz": 0.138}, "H4": {"Vzz_1e21_V_per_m2": 2.21, "asymmetry": 0.08, "isotope": "2H", "quadrupole_coupling_size_MHz": 0.153, "highest_NQR_line_MHz": 0.118}, "H5": {"Vzz_1e21_V_per_m2": 2.52, "asymmetry": 0.03, "isotope": "2H", "quadrupole_coupling_size_MHz": 0.174, "highest_NQR_line_MHz": 0.132}, "H6": {"Vzz_1e21_V_per_m2": 2.73, "asymmetry": 0.28, "isotope": "2H", "quadrupole_coupling_size_MHz": 0.189, "highest_NQR_line_MHz": 0.155}, "H7": {"Vzz_1e21_V_per_m2": 2.52, "asymmetry": 0.03, "isotope": "2H", "quadrupole_coupling_size_MHz": 0.174, "highest_NQR_line_MHz": 0.132}, "Co": {"Vzz_1e21_V_per_m2": 10.4, "asymmetry": 0.22, "Vzz_axis": "at 59° to its shortest bond (to O)", "isotope": "59Co", "quadrupole_coupling_size_MHz": 105, "highest_NQR_line_MHz": 22.5}, "C1": {"Vzz_1e21_V_per_m2": 4.41, "asymmetry": 0.53}, "C2": {"Vzz_1e21_V_per_m2": 4.28, "asymmetry": 0.49}, "C3": {"Vzz_1e21_V_per_m2": 4.12, "asymmetry": 0.42}, "O1": {"Vzz_1e21_V_per_m2": -11.9, "asymmetry": 0.47, "isotope": "17O", "quadrupole_coupling_size_MHz": 7.37, "highest_NQR_line_MHz": 2.12}, "O2": {"Vzz_1e21_V_per_m2": 26.2, "asymmetry": 0.74, "isotope": "17O", "quadrupole_coupling_size_MHz": 16.2, "highest_NQR_line_MHz": 4.47}, "O3": {"Vzz_1e21_V_per_m2": -10.2, "asymmetry": 0.82, "isotope": "17O", "quadrupole_coupling_size_MHz": 6.33, "highest_NQR_line_MHz": 1.72}, "O4": {"Vzz_1e21_V_per_m2": -12.0, "asymmetry": 0.54, "isotope": "17O", "quadrupole_coupling_size_MHz": 7.4, "highest_NQR_line_MHz": 2.11}, "O5": {"Vzz_1e21_V_per_m2": -11.4, "asymmetry": 0.65, "isotope": "17O", "quadrupole_coupling_size_MHz": 7.06, "highest_NQR_line_MHz": 1.98}, "O6": {"Vzz_1e21_V_per_m2": -11.2, "asymmetry": 0.59, "isotope": "17O", "quadrupole_coupling_size_MHz": 6.95, "highest_NQR_line_MHz": 1.97}, "O7": {"Vzz_1e21_V_per_m2": -10.2, "asymmetry": 0.83, "isotope": "17O", "quadrupole_coupling_size_MHz": 6.3, "highest_NQR_line_MHz": 1.71}}}, "ground_state": {"method": "r²SCAN+U+rVV10", "program": "dft", "energy_above_hull_meV_per_atom": 222, "magnetic_order": "antiferromagnetic"}, "notes_on_the_results": {"notes": ["By Löwdin's projections, Co's d orbitals hold 7.21 electrons, and dxy + dx²−y² − (dxz + dyz)/2 − dz² is +0.38, with z along the axis of Vzz. These counts move charge from anions to cations, so they compare only between sites with like neighbours, and to about 0.03 electron. A positive imbalance makes Vzz more positive, but uneven p orbitals, which aren't counted, often outweigh it.", "Where the asymmetry is near 1, Vzz's sign and axis say little.", "The remaining notes are on the crystal's structure and ground state.", "The electrons with a U may settle in several states, and this is the lowest that a search found in this cell."]}, "run_times": {"this_property": ["r²SCAN+U+rVV10 single point with electric field gradients (76 atoms, 75 k-points, spin-polarised): 4.8 min on 16 vCPUs (Intel Xeon).", "r²SCAN+U+rVV10 single point (76 atoms, 75 k-points, spin-polarised): 6.4 min on 16 vCPUs (Intel Xeon).", "Together these used 3.0 vCPU-hours."]}}